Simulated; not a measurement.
{"guest": "As", "face": "tetragonal MoSi₂(112)", "about": "As in place of Si, from the face inwards. That bears on whether it gathers at the face of a growing film of MoSi2, or is buried in it. The face was cut from the crystal with a = 3.22, c = 7.87 Å, with Si outermost. Its outer atoms shift off their symmetric places, in patterns that lie within 0.02 eV a cell of one another.", "method": "Plane-wave PAW DFT in VASP 6.6.1, with its usual datasets at 450 eV. rev-vdW-DF2 made the structures, from the proposals of the learned potential PET-MAD. RPBE, BEEF-vdW and r²SCAN+rVV10 are single points on those, with all lengths scaled to each one's own lattice. The face is an ideal one, in a small cell with no other defect, and energies are electronic unless they say otherwise. The slab is Mo20Si48, 10.3 Å thick with its lowest 20 atoms held, in a cell of 0.83 nm² by 24 Å. Its k-mesh is 3×2 shifted for structures and 4×4 shifted for energies, which are extrapolated from a Gaussian smearing of 0.2 eV, and have a dipole correction. The slab's runs have no spin, and each state was tested for a magnet from one start in rev-vdW-DF2. As the clean slab relaxed, an atom moved by 0.34 Å from the ideal cut. Against rev-vdW-DF2's, lengths are +0.5% in RPBE, +0.0% in BEEF-vdW, -0.5% in r²SCAN+rVV10. The guest is counted from AsH3 less 3/2 H2, in the gas, and the atom that it replaces from solid Si, which needn't be in equilibrium with this compound.", "search": "One Si atom was replaced in each of 4 of its planes. At each site, PET-MAD relaxed 32 starts up to 1.5 Å off the site, and DFT the lowest one or two that stayed within 2.4 Å of it and left the other atoms on theirs. Any structure in which whole planes of the film had slid was set aside, even if lower, since these values are for the unfaulted film. The guest may be lower between the atoms, on top of the face, or where a neighbour has filled the site, none of which is sought here, and nor is any barrier.", "known_errors": ["Our check against measurements, mostly quoted ones, had only lone atoms in pure metals, with no halogen and only two on a lattice site. It added the interstitials' zero-point energies. For the deepest H's energy against the enthalpy of solution in the bulk, in 14 cases (H), rev-vdW-DF2 was off by a mean 0.11 eV (24% of their mean size), and by 21% in the changes between them, which met our mark. The first figure is 42% in RPBE, 52% in BEEF-vdW and 23% in r²SCAN+rVV10. For the face's state against the deepest, beside the enthalpy of segregation, in 15 cases (C, S, Si and H), rev-vdW-DF2 was off by a mean 0.29 eV (23% of their mean size), and by 56% in the changes between them, which missed our mark. The first figure is 25% in RPBE, 25% in BEEF-vdW and 30% in r²SCAN+rVV10. Those on a lattice site were off by 0.70 eV (50%) and 0.75 eV (79%), against measurements that we had marked beforehand as weak.", "In random samples, the differences between a case's states and tops moved by a mean 0.01 eV (1% of their mean size) and at most 0.10 eV, in 174 cases, with two more k-points each way in rev-vdW-DF2. Lone atoms' formation energies then moved by a mean 0.01 eV (1% of their mean size) and at most 0.14 eV, in 171 cases. The Bader charges' grid wasn't tested.", "Our DFT code, a second code with its own datasets, differed on the energies between states and tops by a mean 0.02 eV (1% of their mean size) and at most 0.14 eV, in 122 cases, and in r²SCAN+rVV10 by a mean 0.02 eV (1% of their mean size) and at most 0.15 eV, in 122 cases. It didn't repeat the formation energies.", "On lattice sites, a larger slab moved those differences in rev-vdW-DF2 by a mean 0.11 eV (13% of their mean size) and at most 0.53 eV, in 18 cases, and the formation energies by a mean 0.09 eV (5% of their mean size) and at most 0.59 eV, in 20 cases.", "Between the atoms, a larger slab moved those differences in rev-vdW-DF2 by a mean 0.08 eV (4% of their mean size) and at most 0.37 eV, in 9 cases, and the formation energies by a mean 0.05 eV (4% of their mean size) and at most 0.20 eV, in 9 cases.", "With three times the starts, on the same potential, 1 of 119 states and 1 of 15 tops were new or over 0.05 eV lower."], "sites": [{"site_under_the_outermost_atoms_Å": 0.0, "the_guest_lies": "in the site", "formation_energy_eV": {"rev-vdW-DF2": -1.35, "RPBE": -0.91, "BEEF-vdW": -1.27, "r²SCAN+rVV10": -1.22, "range": "0.44 eV, 37% of their mean size", "signs": "agree"}, "energy_over_that_at_4.4_Å_eV": {"rev-vdW-DF2": -1.13, "RPBE": -1.24, "BEEF-vdW": -1.28, "r²SCAN+rVV10": -1.26, "range": "0.15 eV, 12% of their mean size", "signs": "agree"}, "in_rev-vdW-DF2": {"move_off_the_site_Å": 0.37, "height_over_the_clean_face's_outermost_atoms_Å": 0.37, "nearest_neighbours_Å": {"Si": [2.51, 2.79, 2.88, 3.03], "Mo": [2.71, 2.78]}, "bader_charge_e": -0.27, "largest_move_of_a_film_atom_Å": 0.12, "it_and_its_neighbours_Å": "As 0.00 0.00 0.37; Si -2.03 1.22 -0.49; Mo 0.25 -2.22 -1.16; Mo 0.26 2.32 -1.15; Si 0.25 0.06 -2.41; Si 2.47 1.22 -0.47; Si -2.01 -1.09 -1.62"}}, {"site_under_the_outermost_atoms_Å": 0.5, "the_guest_lies": "in the site", "formation_energy_eV": {"rev-vdW-DF2": -1.13, "RPBE": -0.64, "BEEF-vdW": -1.01, "r²SCAN+rVV10": -0.96, "range": "0.49 eV, 52% of their mean size", "signs": "agree"}, "energy_over_that_at_4.4_Å_eV": {"rev-vdW-DF2": -0.91, "RPBE": -0.97, "BEEF-vdW": -1.02, "r²SCAN+rVV10": -1.0, "range": "0.11 eV, 11% of their mean size", "signs": "agree"}, "in_rev-vdW-DF2": {"move_off_the_site_Å": 0.16, "height_over_the_clean_face's_outermost_atoms_Å": -0.31, "nearest_neighbours_Å": {"Si": [2.6, 2.65, 2.88, 2.88], "Mo": [2.67, 2.67, 2.7]}, "bader_charge_e": -0.45, "largest_move_of_a_film_atom_Å": 0.5, "it_and_its_neighbours_Å": "As 0.00 0.00 -0.31; Si 0.00 -2.27 -1.58; Si -0.01 2.31 -1.61; Mo -2.28 1.11 -1.15; Mo 2.28 1.11 -1.15; Mo 0.00 0.02 -3.01; Si 2.57 -1.26 0.03; Si -2.57 -1.26 0.02"}}, {"site_under_the_outermost_atoms_Å": 2.5, "the_guest_lies": "in the site", "formation_energy_eV": {"rev-vdW-DF2": -0.13, "RPBE": 0.44, "BEEF-vdW": 0.11, "r²SCAN+rVV10": 0.18, "range": "0.57 eV, 265% of their mean size", "signs": "differ"}, "energy_over_that_at_4.4_Å_eV": {"rev-vdW-DF2": 0.09, "RPBE": 0.11, "BEEF-vdW": 0.1, "r²SCAN+rVV10": 0.14, "range": "0.05 eV, 45% of their mean size", "signs": "agree"}, "in_rev-vdW-DF2": {"move_off_the_site_Å": 0.05, "height_over_the_clean_face's_outermost_atoms_Å": -2.43, "nearest_neighbours_Å": {"Mo": [2.59, 2.62, 2.62, 2.62, 2.64], "Si": [2.64, 2.65, 2.66, 2.72, 2.72]}, "bader_charge_e": -0.43, "largest_move_of_a_film_atom_Å": 0.26, "it_and_its_neighbours_Å": "As 0.00 0.00 -2.43; Mo 0.00 2.25 -1.14; Mo 0.00 0.02 -5.05; Mo -2.27 1.15 -3.07; Mo 2.27 1.15 -3.07; Si -0.07 -0.08 0.21; Mo 0.00 -2.31 -1.14; Si 0.00 -2.31 -3.73; Si 0.00 2.32 -3.73; Si 2.30 -1.14 -1.52; Si -2.30 -1.14 -1.52"}}, {"site_under_the_outermost_atoms_Å": 4.4, "the_guest_lies": "in the site", "formation_energy_eV": {"rev-vdW-DF2": -0.22, "RPBE": 0.33, "BEEF-vdW": 0.01, "r²SCAN+rVV10": 0.04, "range": "0.55 eV, 367% of their mean size", "signs": "differ"}, "in_rev-vdW-DF2": {"move_off_the_site_Å": 0.02, "height_over_the_clean_face's_outermost_atoms_Å": -4.33, "nearest_neighbours_Å": {"Mo": [2.58, 2.63, 2.63, 2.63, 2.64], "Si": [2.68, 2.69, 2.69, 2.72, 2.9]}, "bader_charge_e": -0.43, "largest_move_of_a_film_atom_Å": 0.15, "it_and_its_neighbours_Å": "As 0.00 0.00 -4.33; Mo 0.00 2.25 -3.07; Mo 2.27 1.13 -5.03; Mo 0.00 -2.30 -3.06; Mo -2.27 1.13 -5.03; Mo 0.00 -0.01 -6.97; Si 0.00 2.30 -5.71; Si 2.32 -1.18 -3.68; Si -2.32 -1.18 -3.68; Si 0.00 -2.34 -5.71; Si -0.01 0.01 -1.43"}}], "run_times": ["rev-vdW-DF2 single points on a crystal at several volumes in VASP, 2 runs (2 to 3 atoms): 395 to 444 s each on 16 vCPUs (AMD EPYC).", "RPBE single points on a crystal at several volumes in VASP, 2 runs (2 to 3 atoms): 23 to 72 s each on 16 vCPUs (AMD EPYC).", "BEEF-vdW single points on a crystal at several volumes in VASP, 2 runs (2 to 3 atoms): 395 to 454 s each on 16 vCPUs (AMD EPYC).", "r²SCAN+rVV10 single points on a crystal at several volumes in VASP, 2 runs (2 to 3 atoms): 367 to 568 s each on 16 vCPUs (AMD EPYC).", "a search with the learned potential PET-MAD, 5 runs (68 atoms): 47 to 81 s each on 16 vCPUs (AMD EPYC, Intel Xeon).", "rev-vdW-DF2 relaxation of a slab in VASP, with the learned potential PET-MAD choosing the steps, 8 runs (68 atoms): 604 to 1,096 s each on 16 vCPUs (AMD EPYC, Intel Xeon).", "rev-vdW-DF2 single point on a slab in VASP, with Bader's charges by critic2, 5 runs (68 atoms): 415 to 816 s each on 16 vCPUs (AMD EPYC, Intel Xeon).", "RPBE, BEEF-vdW and r²SCAN+rVV10 single points on a slab in VASP, 5 runs (68 atoms): 2,379 to 3,963 s each on 16 vCPUs (AMD EPYC, Intel Xeon).", "rev-vdW-DF2 test for spin in VASP, 5 runs (68 atoms): 947 to 1,323 s each on 16 vCPUs (AMD EPYC).", "rev-vdW-DF2 relaxation of a molecule, and its single points in four functionals, in VASP, 2 runs (2 to 4 atoms): 132 to 254 s each on 16 vCPUs (AMD EPYC)."]}